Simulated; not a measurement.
{"formula": "NbCo4Pt", "space_group": "F-43m", "property": "magnetic moments under pressure", "method": {"name": "r²SCAN, from cells of slightly less and more volume with the shape and atoms relaxed, at 0 K", "program": "dft", "known_error": "In our tests of r²SCAN on three strongly magnetic metals, the net moment's fall with pressure was within 12% of the measured one in two of them, but three times too small in YFe₂, and in 29 crystals whose d ln m/d ln V was 1 or more, another meta-GGA found no magnetic order in half, and typically differed by a factor of two in the rest."}, "notes": ["The values leave out spin–orbit coupling.", "The remaining notes are on the crystal's structure and ground state.", "r²SCAN puts the magnetic metals Cr, Fe and Co too low in energy beside many of their compounds, so one that has been made can seem unstable, most of all where that element is among its competing phases.", "r²SCAN can give a metal moments that are too large, or that the real one lacks, and can choose the wrong order."], "caution": "Some of these results are doubtful; see the notes after them.", "values": {"log_moment_slope_with_log_volume": 0.81, "hydrostatic_bulk_modulus_GPa": 226}, "structure": {"cell": {"a": 6.708}, "sites": [["Nb", "4a", 0, 0, 0], ["Co", "16e", 0.6256, 0.6256, 0.6256], ["Pt", "4c", 0.25, 0.25, 0.25]], "relaxed_in": "r²SCAN", "starting_structure": "a calculated one from the Alexandria database"}, "ground_state": {"method": "r²SCAN", "program": "dft", "energy_above_hull_meV_per_atom": 30, "magnetic_order": "ferrimagnetic"}, "notes_on_the_results": {"notes": ["With 2% less and more volume (steps of 0.02 in ln V), and the shape and atoms relaxed, in the same magnetic order, the pressure changes by +4.73 and −4.30 GPa, which is a bulk modulus of 226 GPa.", "The integral of the spin density's size, which is 1.49 μB per atom, changes by −1.62% when squeezed and by +1.60% when stretched, so d ln m/d ln V is 0.81. The net moment changes by −0.053 and +0.050 μB per formula unit.", "Its elastic constants didn't settle whether the structure is mechanically stable, and these results are for it with its symmetry kept."]}, "run_times": {"this_property": ["r²SCAN relaxation in a fixed cell, 3 runs (6 atoms, 11×11×11 k-mesh, spin-polarised, 3 steps): 7 to 15 s each on 16 vCPUs, summing to 31 s."]}}